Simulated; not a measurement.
{"formula": "Mn3Cr(PO4)6", "space_group": "R3", "property": "electric field gradients and quadrupole couplings", "method": {"name": "r²SCAN+U (U = 1.7 eV on Mn and 1 eV on Cr)", "program": "dft", "known_error": "In our tests on 74 crystals, none a known magnet or with a U, 83 quadrupole couplings lay typically 10% from the measured ones, but small ones can be far off, and in four salts with nearly degenerate d orbitals Fe's Mössbauer splittings were mostly 1.6 to 3 times too large."}, "notes": ["The gradients are for atoms at rest. Vzz is the tensor's principal value of largest size. A coupling is the size of eQVzz/h, for the isotope's tabulated quadrupole moment Q (Stone, IAEA, INDC(NDS)-0833, 2021). A site's number counts its element's sites in the structure's order.", "The gradients are those of the magnetic state, whose order, uneven filling of the orbitals or slight distortion can give a site a gradient or an asymmetry that the structure's symmetry forbids. Where it makes a site's atoms differ, the largest is given. An NQR line leaves out the hyperfine field of that order, which would split it.", "The remaining notes are on the crystal's structure and ground state.", "In our tests on oxides, the gap in r²SCAN with a U missed measured ones by 0.5 eV on average, and was about as often too wide as too narrow.", "r²SCAN+U can choose the wrong magnetic order, or give one to a crystal that really has none."], "caution": "The crystal's structure or ground state is in some doubt; see the notes after the results.", "structure": {"cell": {"a": 8.093, "c": 21.355}, "sites": [["Mn", "3a", 0, 0, 0], ["Mn", "3a", 0, 0, 0.2152], ["Mn", "3a", 0, 0, 0.5082], ["Cr", "3a", 0, 0, 0.7213], ["P", "9b", 0.0004, 0.7216, 0.1116], ["P", "9b", 0.002, 0.2859, 0.6091], ["O", "9b", -0.0001, 0.8089, 0.0488], ["O", "9b", 0.0313, 0.1983, 0.9484], ["O", "9b", 0.0857, 0.2179, 0.5573], ["O", "9b", 0.0927, 0.2234, 0.265], ["O", "9b", 0.1474, 0.4818, 0.3381], ["O", "9b", 0.1621, 0.6839, 0.4371], ["O", "9b", 0.1983, 0.7519, 0.1234], ["O", "9b", 0.202, 0.7528, 0.8309]], "relaxed_in": "r²SCAN+U (U = 1.7 eV on Mn and 1 eV on Cr)", "starting_structure": "a calculated one from the Alexandria database"}, "values": {"sites": {"Mn1": {"Vzz_1e21_V_per_m2": 0.108, "asymmetry": 0.0, "Vzz_axis": "along c", "isotope": "55Mn", "quadrupole_coupling_size_MHz": 0.859, "highest_NQR_line_MHz": 0.258}, "Mn2": {"Vzz_1e21_V_per_m2": -0.133, "asymmetry": 0.0, "Vzz_axis": "along c", "isotope": "55Mn", "quadrupole_coupling_size_MHz": 1.06, "highest_NQR_line_MHz": 0.318}, "Mn3": {"Vzz_1e21_V_per_m2": 0.069, "asymmetry": 0.0, "Vzz_axis": "along c", "isotope": "55Mn", "quadrupole_coupling_size_MHz": 0.553, "highest_NQR_line_MHz": 0.166}, "Cr": {"Vzz_1e21_V_per_m2": -0.29, "asymmetry": 0.0, "isotope": "53Cr", "quadrupole_coupling_size_MHz": 1.04, "highest_NQR_line_MHz": 0.519}, "P1": {"Vzz_1e21_V_per_m2": 2.6, "asymmetry": 0.66}, "P2": {"Vzz_1e21_V_per_m2": 2.56, "asymmetry": 0.11}, "O1": {"Vzz_1e21_V_per_m2": 11.2, "asymmetry": 0.33, "isotope": "17O", "quadrupole_coupling_size_MHz": 6.95, "highest_NQR_line_MHz": 2.04}, "O2": {"Vzz_1e21_V_per_m2": 11.2, "asymmetry": 0.55, "isotope": "17O", "quadrupole_coupling_size_MHz": 6.92, "highest_NQR_line_MHz": 1.97}, "O3": {"Vzz_1e21_V_per_m2": 10.8, "asymmetry": 0.35, "isotope": "17O", "quadrupole_coupling_size_MHz": 6.7, "highest_NQR_line_MHz": 1.96}, "O4": {"Vzz_1e21_V_per_m2": 11.2, "asymmetry": 0.48, "isotope": "17O", "quadrupole_coupling_size_MHz": 6.93, "highest_NQR_line_MHz": 2.0}, "O5": {"Vzz_1e21_V_per_m2": 10.0, "asymmetry": 0.38, "isotope": "17O", "quadrupole_coupling_size_MHz": 6.2, "highest_NQR_line_MHz": 1.81}, "O6": {"Vzz_1e21_V_per_m2": 9.26, "asymmetry": 0.24, "isotope": "17O", "quadrupole_coupling_size_MHz": 5.73, "highest_NQR_line_MHz": 1.7}, "O7": {"Vzz_1e21_V_per_m2": 11.0, "asymmetry": 0.32, "isotope": "17O", "quadrupole_coupling_size_MHz": 6.82, "highest_NQR_line_MHz": 2.01}, "O8": {"Vzz_1e21_V_per_m2": 11.0, "asymmetry": 0.57, "isotope": "17O", "quadrupole_coupling_size_MHz": 6.81, "highest_NQR_line_MHz": 1.94}}}, "ground_state": {"method": "r²SCAN+U", "program": "dft", "energy_above_hull_meV_per_atom": 69, "magnetic_order": "ferromagnetic", "kind_of_order_is_decided_in_this_method": false}, "notes_on_the_results": {"notes": ["By Löwdin's projections, Mn1's d orbitals hold 4.86 electrons, and dxy + dx²−y² − (dxz + dyz)/2 − dz² is +0.01, with z along the axis of Vzz; Mn2's d orbitals hold 4.86 electrons, and dxy + dx²−y² − (dxz + dyz)/2 − dz² is −0.02, with z along the axis of Vzz; Mn3's d orbitals hold 4.86 electrons, and dxy + dx²−y² − (dxz + dyz)/2 − dz² is −0.01, with z along the axis of Vzz. These counts move charge from anions to cations, so they compare only between sites with like neighbours, and to about 0.03 electron. A positive imbalance makes Vzz more positive, but uneven p orbitals, which aren't counted, often outweigh it.", "The remaining notes are on the crystal's structure and ground state.", "The magnetic order is undecided, since the lowest states are too close to rank with confidence.", "The electrons with a U may settle in several states, and this is the lowest that a search found in this cell."]}, "run_times": {"this_property": ["r²SCAN+U single point with electric field gradients (34 atoms, 128 k-points, spin-polarised): 91 s on 16 vCPUs (AMD EPYC).", "r²SCAN+U single point (34 atoms, 128 k-points, spin-polarised): 94 s on 16 vCPUs (AMD EPYC).", "Together these used 49 vCPU-minutes."]}}